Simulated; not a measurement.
{"formula": "La8Mg2In", "space_group": "C2/m", "property": "electric field gradients and quadrupole couplings", "method": {"name": "r²SCAN", "program": "dft", "known_error": "In our tests on 74 crystals, 83 quadrupole couplings of various elements lay typically 10% from the measured ones, and within 25% four times in five, though small ones can be far off."}, "notes": ["The gradients are for atoms at rest. Vzz is the tensor's principal value of largest size. A coupling is the size of eQVzz/h, for the isotope's tabulated quadrupole moment Q (Stone, IAEA, INDC(NDS)-0833, 2021). A site's number counts its element's sites in the structure's order.", "Spin–orbit coupling is left out, which can move the gradients at and beside In. In our tests it moved some heavy elements' by next to nothing, and Bi's in Bi₂Se₃ by over half."], "caution": "Some of these results are doubtful; see the notes after them.", "structure": {"cell": {"a": 17.321, "b": 5.611, "c": 9.084, "beta": 121.07}, "sites": [["La", "4i", 0.0889, 0, 0.4423], ["La", "4i", 0.1817, 0, 0.9519], ["La", "4i", 0.3638, 0, 0.8156], ["La", "4i", 0.4278, 0, 0.2791], ["Mg", "4i", 0.2702, 0, 0.3876], ["In", "2a", 0, 0, 0]], "relaxed_in": "r²SCAN", "starting_structure": "a calculated one from the Alexandria database"}, "values": {"sites": {"La1": {"Vzz_1e21_V_per_m2": 7.35, "asymmetry": 0.06, "isotope": "139La", "quadrupole_coupling_size_MHz": 36.6, "highest_NQR_line_MHz": 7.84}, "La2": {"Vzz_1e21_V_per_m2": 17.3, "asymmetry": 0.68, "isotope": "139La", "quadrupole_coupling_size_MHz": 86.0, "highest_NQR_line_MHz": 17.5}, "La3": {"Vzz_1e21_V_per_m2": 4.9, "asymmetry": 0.27, "isotope": "139La", "quadrupole_coupling_size_MHz": 24.4, "highest_NQR_line_MHz": 5.19}, "La4": {"Vzz_1e21_V_per_m2": -10.5, "asymmetry": 0.32, "isotope": "139La", "quadrupole_coupling_size_MHz": 52.1, "highest_NQR_line_MHz": 11.1}, "Mg": {"Vzz_1e21_V_per_m2": 0.28, "asymmetry": 0.17, "isotope": "25Mg", "quadrupole_coupling_size_MHz": 1.35, "highest_NQR_line_MHz": 0.404}, "In": {"Vzz_1e21_V_per_m2": -2.54, "asymmetry": 0.89, "Vzz_axis": "at 29° to its shortest bond (to La)", "isotope": "115In", "quadrupole_coupling_size_MHz": 47.4, "highest_NQR_line_MHz": 7.37}}}, "ground_state": {"method": "r²SCAN", "program": "dft", "energy_above_hull_meV_per_atom": 35, "magnetic_order": "none"}, "notes_on_the_results": {"notes": ["By Löwdin's projections, In's p orbital along the axis of Vzz holds 0.84 electrons, and the two across it 0.79 each on average. These counts move charge from anions to cations, so they compare only between sites with like neighbours, and to about 0.03 electron. In our tests an imbalance of under 0.2 electron followed the gradient poorly.", "At La1, La2, La3, La4 and Mg, a coarser mesh of k-points may change the gradient by up to a quarter, or by 0.04 × 10²¹ V/m² where it is small.", "Where the asymmetry is near 1, Vzz's sign and axis say little."]}, "run_times": {"this_property": ["r²SCAN single point with electric field gradients, 2 runs (11 atoms): 15 s (240 k-points) and 25 s (560 k-points) on 16 vCPUs (AMD EPYC).", "r²SCAN single point (11 atoms, 240 k-points): 23 s on 16 vCPUs (AMD EPYC).", "Together these used 17 vCPU-minutes."]}}